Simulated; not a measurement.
{"formula": "Co3S4", "space_group": "C2/m", "property": "altermagnetism and spin splitting", "method": {"name": "r²SCAN", "program": "The DFT code and BoltzTraP2 26.3.1", "known_error": "Its classing of a given order agreed with a second analysis for all 137 antiferromagnets in our tests, and r²SCAN overstated the largest splitting by 40% in the one metal that we set against photoemission (Yang et al., arXiv:2405.12575)."}, "notes": ["The remaining notes are on the crystal's structure and ground state.", "Without a U, r²SCAN can turn an insulating sulfide or selenide with moments into a metal, as r²SCAN did GaV₄S₈ in our tests, though most such metals had no gap in HSE06 either."], "caution": "The crystal's structure or ground state is in some doubt; see the notes after the results.", "values": {"is_altermagnet": true, "largest_spin_moment_within_a_sphere_μB": 0.46, "wave_type": "d", "mean_splitting_in_the_top_1_eV_of_filled_states_eV": 0.031, "mean_splitting_in_the_bottom_1_eV_of_empty_states_eV": 0.039, "largest_splitting_in_those_filled_states_eV": 0.253, "largest_spin_polarisation_of_a_current_percent": 50, "is_clearly_below_other_sorts_of_order": false, "best_other_order_less_best_altermagnet_meV_per_magnetic_atom": -0.9}, "structure": {"cell": {"a": 9.885, "b": 10.278, "c": 5.888, "beta": 107.09}, "sites": [["Co", "2a", 0, 0, 0], ["Co", "4h", 0, 0.1604, 0.5], ["Co", "4i", 0.3528, 0, 0.5486], ["Co", "8j", 0.1392, 0.3521, 0.0527], ["S", "4i", 0.119, 0, 0.3903], ["S", "4i", 0.4166, 0, 0.2191], ["S", "8j", 0.1276, 0.1582, 0.8863], ["S", "8j", 0.1458, 0.2936, 0.3997]], "relaxed_in": "r²SCAN", "starting_structure": "a guess, made by putting other elements into another crystal's structure, and relaxing or resizing it with learned potentials"}, "ground_state": {"method": "r²SCAN", "program": "dft", "energy_above_hull_meV_per_atom": 67, "magnetic_order": "antiferromagnetic", "kind_of_order_is_decided_in_this_method": false}, "notes_on_the_results": {"notes": ["In the calculated order, spins are opposed in all of the Co4–Co4 pairs at 2.64 Å and in all at 3.04 Å. An element's sites are numbered as they come in the structure. The real crystal's pattern can be another.", "It is an altermagnet, of d-wave type. No translation or inversion takes one spin's atoms to the other's, but a twofold rotation does. So the two spins' bands are split, with a sign that changes across two surfaces through Γ. Of the orders that were searched, the best that isn't an altermagnet lies within 4 meV per magnetic atom of it, which is too close to rank. An order that alternates from cell to cell is no altermagnet. For each of the 5 distinct ways to double the cell, the one that is most like this order was also run, with no atom moved from this order's own relaxed structure. The lowest of those, which alternates across the (1 1 −1) planes, lies within 4 meV per magnetic atom of it, which is too close to rank. The energy that is given for the best other order counts the lowest of the doubled cells too.", "The splittings leave out spin–orbit coupling, and are between each band and the same band of the other spin at its k-point. A mean splitting is over a mesh of 251 k-points that is skewed to keep off the planes where symmetry allows no splitting. The largest splitting found in the top 1 eV of the filled states is 0.25 eV, between −0.03 and +0.22 eV from the Fermi level, at a point near k = (0.29, 0.38, 0.42). Bands are paired in order of energy, which understates a splitting where they cross. By BoltzTraP2, at 300 K and with one relaxation time for both spins, a current is polarised by up to 50%, one way roughly along [1 1 −2] and the other way roughly along [1 −1 −2]. Here k is in the reciprocal axes of the conventional cell.", "The remaining notes are on the crystal's structure and ground state.", "The crystal lies 67 meV per atom above another structure of this formula, a measured one (COD 1011005) in space group Fd-3m.", "The magnetic order is undecided, since the lowest states are too close to rank with confidence. DFT often gives a metal weak moments that the real one lacks, so this one's may not be real."]}, "run_times": {"this_property": ["r²SCAN single point with band energies (21 atoms, 324 k-points, bands at 125 k-points, spin-polarised): 2.2 min on 16 vCPUs (Intel Xeon).", "BoltzTraP2, band interpolation and Boltzmann transport for one spin (21 atoms, 6 bands, 388 irreducible k-points): 3 s on 16 vCPUs (AMD EPYC).", "r²SCAN single point, 6 runs (spin-polarised): from 39 s (21 atoms, 192 k-points) to 2.2 min (42 atoms, 96 k-points) on 16 vCPUs, summing to 9.1 min.", "Together these used 3.0 vCPU-hours."]}}